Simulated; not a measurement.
{"formula": "RhPd2Be3", "space_group": "P4/mmm", "property": "relaxed structure and formation energy", "method": {"name": "r²SCAN", "program": "dft", "known_error": "On alloys and other crystals with few anions or none in our tests, it missed measured formation enthalpies by 0.05 eV per atom and volumes by 1.5% on average. Its competing phases and elements may have used any of our builds. Put on one zero, their energies agreed within 0.13 meV per atom in nine of ten, but about one magnetic run in fifty ended in another state."}, "notes": ["A learned potential took the relaxation's first steps, and DFT finished it. No distortion of lower symmetry was looked for, except any that an order of spins or orbitals brings, so the crystal may be unstable against one.", "The hull is built from a list of measured and predicted phases of these elements, in the same method. Most of those were relaxed by a learned potential and then loosely by DFT, which in a few left the potential's cell as it was.", "In our tests the cohesive energies of 22 transition metals missed by 0.4 eV per atom on average, and a compound carries its elements' errors in proportion.", "The states at the Fermi level are averaged over about 0.1 eV.", "A label such as Be1 counts that element's sites, in the structure's order.", "The formation energy is relative to fcc Rh, fcc Pd (ferromagnetic in r²SCAN, unlike the real metal; the moments lower that metal by about 10 meV per Pd atom) and hcp Be.", "Our list of phases has no other structure of this formula, so none was compared."], "structure": {"cell": {"a": 2.798, "c": 8.369}, "sites": [["Rh", "1a", 0, 0, 0], ["Pd", "2g", 0, 0, 0.3332], ["Be", "1d", 0.5, 0.5, 0.5], ["Be", "2h", 0.5, 0.5, 0.1502]], "relaxed_in": "r²SCAN", "before_relaxation": {"source": "a calculated one from the Alexandria database", "space_group": "P4/mmm", "cell": {"a": 2.816, "c": 8.43}, "sites": [["Rh", "1a", 0, 0, 0], ["Pd", "2g", 0, 0, 0.3333], ["Be", "1d", 0.5, 0.5, 0.5], ["Be", "2h", 0.5, 0.5, 0.1508]]}}, "values": {"formation_energy_eV_per_atom": -0.658, "energy_above_hull_meV_per_atom": 0, "cohesive_energy_eV_per_atom": 4.83, "band_gap_eV": 0.0, "states_at_fermi_level_per_eV_per_atom": 0.13, "unenhanced_sommerfeld_coefficient_mJ_per_K2_per_mol_of_atoms": 0.31, "density_g_per_cm3": 8.69, "volume_Å3_per_atom": 10.92, "magnetic_order": "none", "dimensions_of_bonding": 3, "is_polar": false, "nearest_neighbours_Å": {"Rh–Be": 2.34, "Pd–Be": 2.42}, "neighbours": {"Rh": "8 Be at 2.34 Å, 2 Pd at 2.79 Å and 4 Rh at 2.80 Å", "Pd": "8 Be (4 at 2.42 and 4 at 2.50 Å), 1 Rh at 2.79 Å and 5 Pd (1 at 2.79 and 4 at 2.80 Å)", "Be1": "8 Pd at 2.42 Å and 4 Be at 2.80 Å", "Be2": "4 Rh at 2.34 Å, 4 Pd at 2.50 Å and 5 Be (1 at 2.51 and 4 at 2.80 Å)"}, "lowest_mixture_of_other_formulas": [{"formula": "RhPd3Be4", "space_group": "Im-3m", "share_of_atoms": 0.667, "formation_energy_eV_per_atom": -0.65, "structure_is_from": "our own calculations"}, {"formula": "RhPdBe2", "space_group": "P4/mmm", "share_of_atoms": 0.333, "formation_energy_eV_per_atom": -0.672, "structure_is_from": "OQMD"}], "energy_above_that_mixture_meV_per_atom": -1}, "notes_on_the_results": {"notes": ["The relaxed crystal is itself among the listed phases, one from Alexandria.", "No lower state came from starting with parallel spins."]}, "run_times": {"relaxation_and_ground_state": ["The learned potential PET-MAD, first guess at the structure, which DFT may not use (6 atoms): 13 s on 4 vCPUs (AMD EPYC).", "r²SCAN single point, 5 runs (6 atoms): from 3 s (128 k-points, spin-polarised) to 11 s (486 k-points, spin-polarised, light settings) on 4 vCPUs, summing to 30 s.", "r²SCAN relaxation, 2 runs (6 atoms): 10 s (588 k-points, 5 steps) and 16 s (1,296 k-points, 4 steps) on 4 vCPUs (Intel Xeon).", "r²SCAN single point with band energies (6 atoms, 726 k-points, bands at 313 k-points): 8 s on 4 vCPUs (Intel Xeon 6975P-C).", "Together these used 5.1 vCPU-minutes."]}}